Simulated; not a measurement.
{"formula": "C16H12CoN2O6", "space_group": "P2_1/c", "property": "core-level binding energy in X-ray photoemission", "of": {"line": "C 1s"}, "method": {"name": "HSE06 without the valence electrons' spin–orbit coupling, with a core electron taken out of one atom in a supercell of 148 atoms, and the valence electrons relaxed (ΔSCF)", "program": "dft", "known_error": "In our tests without moments, this calculation in HSE06 missed 25 measured lines of B to Ti by 0.45 eV on average, mostly on the low side."}, "notes": ["The spins were started in the crystal's ferromagnetic order.", "Counted from the valence band's top, an energy tells as much of that top as of the atom's charge, and a spectrum that is counted from the Fermi level would lie higher.", "The sites of C are numbered as the structure lists them, and a value without a site is the mean over its atoms.", "The energies are the calculation's own, with no measured line to set their scale. In the supercell, the DFT code's search for a lower state of the electrons was off. Satellites, vibrations and surfaces are left out.", "The remaining notes are on the crystal's structure and ground state.", "Without a U, the gap in r²SCAN+rVV10 of a compound with moments on an open d shell can be several times too narrow.", "r²SCAN+rVV10 can choose the wrong magnetic order, or give one to a crystal that really has none."], "caution": "The crystal's structure or ground state is in some doubt; see the notes after the results.", "values": {"binding_energy_from_the_valence_band_top_eV": 282.93, "binding_energy_from_the_valence_band_top_by_site_eV": {"C1": 285.93, "C2": 282.39, "C3": 282.1, "C4": 282.1, "C5": 282.1, "C6": 282.1, "C7": 283.02, "C8": 283.68}, "counted_from": "the valence band's top"}, "structure": {"cell": {"a": 15.193, "b": 6.618, "c": 7.222, "beta": 95.13}, "sites": [["N", "4e", 0.4655, 0.2153, 0.7874], ["H", "4e", 0.0293, 0.1425, 0.3968], ["H", "4e", 0.0706, 0.1297, 0.6039], ["H", "4e", 0.2063, 0.0893, 0.9001], ["H", "4e", 0.2235, 0.0544, 0.3687], ["H", "4e", 0.36, 0.1031, 0.0562], ["H", "4e", 0.376, 0.043, 0.5314], ["Co", "2a", 0, 0, 0], ["C", "4e", 0.1175, 0.7437, 0.2723], ["C", "4e", 0.207, 0.7334, 0.3732], ["C", "4e", 0.2446, 0.5474, 0.4266], ["C", "4e", 0.2541, 0.588, 0.9111], ["C", "4e", 0.3293, 0.539, 0.5137], ["C", "4e", 0.3385, 0.5937, 0.0003], ["C", "4e", 0.3763, 0.7191, 0.5498], ["C", "4e", 0.4636, 0.7144, 0.6394], ["O", "4e", 0.0617, 0.2198, 0.4967], ["O", "4e", 0.0677, 0.5867, 0.2667], ["O", "4e", 0.0949, 0.5922, 0.6955]], "relaxed_in": "r²SCAN+rVV10", "starting_structure": "a measured one from the Crystallography Open Database"}, "ground_state": {"method": "r²SCAN+rVV10", "program": "dft", "energy_above_hull_meV_per_atom": 214, "magnetic_order": "ferromagnetic", "kind_of_order_is_decided_in_this_method": false}, "notes_on_the_results": {"notes": ["The same calculation in plain r²SCAN gives a mean of 284.69 eV. Part of that difference is the core's own, and alike in all of the element's crystals.", "The hole leaves the supercell charged. The DFT code adds 0.58 eV for its periodic images, with the electrons' permittivity of 2.4 to 4.0 that it gives in PBEsol+U.", "The remaining notes are on the crystal's structure and ground state.", "The magnetic order is undecided, since the lowest states are too close to rank with confidence."]}, "run_times": {"this_property": ["HSE06 single point (74 atoms, 18 k-points, spin-polarised): 3.8 min on 16 vCPUs (Intel Xeon).", "PBEsol+U DFPT permittivity and Born charges with their ground state (74 atoms, 24 k-points, further k-points of its own for the field's response, spin-polarised): 9.4 min on 16 vCPUs (Intel Xeon).", "pydefect, image-charge correction: 2 s on 4 vCPUs (AMD EPYC).", "HSE06 ΔSCF core-level binding energy from a ground state and a core-hole run, 8 runs (148 atoms, 9 k-points, spin-polarised): 2.5 to 3.4 h each on 32 vCPUs (Intel Xeon), summing to 23 h.", "r²SCAN+rVV10 single point (74 atoms, 18 k-points, spin-polarised): 37 s on 16 vCPUs (Intel Xeon).", "r²SCAN single point (74 atoms, 18 k-points, spin-polarised): 40 s on 16 vCPUs (Intel Xeon).", "r²SCAN ΔSCF core-level binding energy from a ground state and a core-hole run, 8 runs (148 atoms, 9 k-points, spin-polarised): 11 to 24 min each on 16 vCPUs (Intel Xeon), summing to 1.8 h.", "Together these used 772 vCPU-hours."]}}